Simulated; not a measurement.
{"formula": "La4P2Te", "space_group": "R-3m", "property": "magnetic ground state among collinear orders", "method": {"name": "r²SCAN+rVV10", "program": "dft", "known_error": "On metals with no moment on V to Ni or in an f shell in our tests, it told rightly whether a magnet has a net moment or is an antiferromagnet in 4 of 7, gave moments to 7 of 18 that have no magnetic order, and made weak magnets' moments several times too large. Its competing phases and elements may have used any of our builds. Put on one zero, their energies agreed within 0.13 meV per atom in nine of ten, but about one magnetic run in fifty ended in another state."}, "notes": ["The moments are spins alone, and a site's is that within a sphere whose radius is about 0.4 of its atom's shortest bond.", "A label such as La1 counts that element's sites, in the structure's order.", "The values with spin–orbit coupling rest on a further run, with no atom moved and the spins started along c. All the others leave it out.", "r²SCAN+rVV10 can give a metal moments that are too large, or that the real one lacks, and can choose the wrong order."], "caution": "Some of these results are doubtful; see the notes after them.", "values": {"magnetic_order": "ferromagnetic", "kind_of_order_is_decided_in_this_method": false, "net_moment_μB_per_formula_unit": 2.26, "magnetisation_T": 0.12, "site_moments_μB": {"La1": 0.26}, "spin_polarisation_at_fermi_level_percent": -18, "with_spin_orbit": {"sizes_of_spin_moments_μB": {"La": {"from": 0.02, "to": 0.26}}, "net_spin_moment_μB_per_formula_unit": 2.32}, "without_it_on_the_same_k_points": {"sizes_of_spin_moments_μB": {"La": {"from": 0.02, "to": 0.26}}, "net_spin_moment_μB_per_formula_unit": 2.32}, "list_of_orders": [{"order": "parallel spins", "energy_meV_per_magnetic_atom": 0}, {"order": "spins opposed in all of the La1–La1 pairs at 10.83 Å", "energy_meV_per_magnetic_atom": 2.6}, {"order": "no moments", "energy_meV_per_magnetic_atom": 154}]}, "structure": {"cell": {"a": 4.278, "c": 42.301}, "sites": [["La", "6c", 0, 0, 0.128], ["La", "6c", 0, 0, 0.2828], ["P", "6c", 0, 0, 0.4225], ["Te", "3a", 0, 0, 0]], "relaxed_in": "r²SCAN+rVV10", "starting_structure": "a calculated one from the Alexandria database"}, "ground_state": {"method": "r²SCAN+rVV10", "program": "dft", "energy_above_hull_meV_per_atom": 53}, "notes_on_the_results": {"notes": ["By their coarse meshes of k-points, the list's energies can be several meV off.", "The polarisation is averaged over about 0.1 eV, and is negative since it favours the minority spin.", "The magnetic order is undecided, since the lowest states are too close to rank with confidence. One of them has opposed spins and no net moment, and the values are for another.", "No state is clearly lower than this one, of those found from ten collinear starts. The list's distances and energies, per magnetic atom, are from rougher runs with fewer k-points, on the structure relaxed from parallel spins. With the full k-points, and relaxed only where that promised a gain, the best other state lies 1.8 meV per magnetic atom higher. Most of the moment lies outside the spheres of the atoms that count as magnetic, so these energies aren't couplings between those atoms' spins. One rougher run, whose opposed spins are slight within the atomic spheres, ended 0.9 meV per magnetic atom below parallel spins, and isn't counted among the other states. The atoms that count as magnetic here are half of the La."]}}